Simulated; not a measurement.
{"formula": "C16H15ClN2O", "space_group": "P-1", "property": "effective masses", "method": {"name": "r²SCAN+rVV10 without spin–orbit coupling or phonons, as the bare bands' conductivity masses, averaged over each edge's carriers at 300 K", "program": "The DFT code and BoltzTraP2 26.3.1"}, "notes": ["A carrier's mass is the harmonic mean over directions.", "The distance to the next band is the least at one k-point, among the states within 0.1 eV of the edge.", "Values are capped at 50 mₑ. A heavier mass is only rough, and the interpolation's noise can make it far too light.", "Coordinates of k are in the reciprocal axes of the conventional cell."], "caution": "The crystal's structure or ground state is in some doubt; see the notes after the results.", "structure": {"cell": {"a": 7.471, "b": 10.434, "c": 9.847, "alpha": 101.61, "beta": 112.83, "gamma": 95.52}, "sites": [["C", "2i", -0.0007, 0.2649, 0.0019], ["C", "2i", 0.0533, 0.8607, 0.1115], ["C", "2i", 0.0762, 0.5777, 0.8176], ["C", "2i", 0.1062, 0.2881, 0.5455], ["C", "2i", 0.1267, 0.6956, 0.9288], ["C", "2i", 0.1417, 0.1209, 0.3416], ["C", "2i", 0.103, 0.5081, 0.2266], ["C", "2i", 0.179, 0.3541, 0.0496], ["C", "2i", 0.2214, 0.9515, 0.1576], ["C", "2i", 0.2528, 0.2253, 0.4942], ["C", "2i", 0.2299, 0.4741, 0.1591], ["C", "2i", 0.2727, 0.0777, 0.2661], ["C", "2i", 0.3837, 0.1624, 0.6155], ["C", "2i", 0.4415, 0.1667, 0.2989], ["C", "2i", 0.4274, 0.8704, 0.7669], ["C", "2i", 0.4836, 0.3059, 0.3916], ["H", "2i", 0.0081, 0.211, 0.5579], ["H", "2i", 0.0155, 0.3374, 0.463], ["H", "2i", 0.0247, 0.1604, 0.2636], ["H", "2i", 0.0535, 0.1176, 0.8417], ["H", "2i", 0.0657, 0.0356, 0.3597], ["H", "2i", 0.1768, 0.5546, 0.7653], ["H", "2i", 0.185, 0.3604, 0.6562], ["H", "2i", 0.1452, 0.6008, 0.3143], ["H", "2i", 0.2657, 0.7609, 0.9607], ["H", "2i", 0.294, 0.088, 0.6387], ["H", "2i", 0.3243, 0.932, 0.1064], ["H", "2i", 0.3699, 0.5388, 0.1917], ["H", "2i", 0.3894, 0.4285, 0.5273], ["H", "2i", 0.4703, 0.2384, 0.7223], ["H", "2i", 0.4869, 0.1142, 0.579], ["O", "2i", 0.3945, 0.6069, 0.6127], ["N", "2i", 0.3247, 0.9114, 0.821], ["N", "2i", 0.3771, 0.3308, 0.4731], ["Cl", "2i", 0.3468, 0.3165, 0.9724]], "relaxed_in": "r²SCAN+rVV10", "starting_structure": "a measured one from the Crystallography Open Database"}, "values": {"electron_mass_mₑ": 3.2, "electron_masses_by_direction_mₑ": {"along [111]": 1.2, "at 10° from [1−11]": 21, "at 10° from [10−1]": "over 50"}, "electron_density_of_states_mass_mₑ": 6.3, "effective_density_of_conduction_states_at_300_K_per_cm3": 3.9e+20, "conduction_bottom_at": "zone-boundary point k = (0.5, −0.5, 0)", "distance_to_the_next_conduction_band_eV": 0.3, "hole_mass_mₑ": 3.3, "hole_masses_by_direction_mₑ": {"along b": 1.2, "at 6° from the normal to the bc plane": 37, "at 12° from c": "over 50"}, "hole_density_of_states_mass_mₑ": 7.2, "effective_density_of_valence_states_at_300_K_per_cm3": 4.8e+20, "valence_top_at": "zone-boundary point k = (0, 0.5, −0.5)", "distance_to_the_next_valence_band_eV": 0.26}, "ground_state": {"method": "r²SCAN+rVV10", "program": "dft", "energy_above_hull_meV_per_atom": 227, "magnetic_order": "none"}, "notes_on_the_results": {"notes": ["Electrons, whose edge lies at the zone-boundary point k = (0.5, −0.5, 0): 1.16 mₑ along [111], 21.0 at 10° from [1−11] and 61 at 10° from [10−1], with a harmonic mean of 3.25. Their density-of-states mass, with all bands and valleys, is 6.28 mₑ. At the edge's own wavevector, the next band lies 0.51 eV higher. Among the states within 0.1 eV of the edge, that vertical distance falls to about 0.30 eV.", "Holes, whose edge lies at the zone-boundary point k = (0, 0.5, −0.5): 1.16 mₑ along b, 37.2 at 6° from the normal to the bc plane and 85 at 12° from c, with a harmonic mean of 3.34. Their density-of-states mass, with all bands and valleys, is 7.15 mₑ. At the edge's own wavevector, the next band lies 0.45 eV lower. Among the states within 0.1 eV of the edge, that vertical distance falls to about 0.26 eV.", "The remaining notes are on the crystal's structure and ground state.", "Its volume ends 7% smaller and its cell's c ends 6% shorter than in the measured structure from which it began. The calculation leaves out thermal and zero-point expansion.", "In our tests on crystals of molecules, so narrow a gap in r²SCAN+rVV10 was typically 25 to 40% narrower than HSE06's, which may itself be too narrow."], "on_the_method": {"known_error": "We have no test on crystals of molecules or on bands as narrow as its electrons' and holes', whose masses depend strongly on the functional, and whose real carriers often hop as small polarons."}}, "run_times": {"this_property": ["r²SCAN+rVV10 single point with band energies, 6 runs (70 atoms, 18 k-points): from 18 s (bands at 1 k-point) to 2.0 min (bands at 282 k-points) on 16 vCPUs (Intel Xeon), summing to 7.1 min.", "BoltzTraP2, band interpolation and Boltzmann transport (70 atoms, 4 bands, 565 irreducible k-points): 3 s on 4 vCPUs (AMD EPYC).", "Together these used 1.9 vCPU-hours."]}}